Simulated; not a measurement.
{"formula": "Ca2FeO4", "space_group": "I4/mmm", "property": "magnetocrystalline anisotropy and orbital moments", "method": {"name": "r²SCAN with spin–orbit coupling, by second variation with a local stand-in for r²SCAN's exchange–correlation kernel in the spins' response", "program": "dft", "known_error": "On 20 ferromagnetic metals in our tests, given their measured structures and orders, it had the measured easy direction for 15 and the anisotropy constant within a factor of two for 10, but another order can reverse its sign."}, "notes": ["The finest k-mesh has 4,096 points, with 58 empty bands and a smearing of 0.1 eV.", "An element's sites are numbered as they come in the structure.", "The remaining notes are on the crystal's structure and ground state.", "r²SCAN+U can choose the wrong magnetic order, or give one to a crystal that really has none."], "caution": "The crystal's structure or ground state is in some doubt; see the notes after the results.", "structure": {"cell": {"a": 3.759, "c": 11.759}, "sites": [["Ca", "4e", 0, 0, 0.3563], ["Fe", "2a", 0, 0, 0], ["O", "4c", 0, 0.5, 0], ["O", "4e", 0, 0, 0.1643]], "relaxed_in": "r²SCAN+U (U = 2.5 eV on Fe)", "starting_structure": "a calculated one from the Alexandria database"}, "values": {"anisotropy_constant_MJ_per_m3": null}, "ground_state": {"method": "r²SCAN+U", "program": "dft", "energy_above_hull_meV_per_atom": 6, "magnetic_order": "ferromagnetic"}, "notes_on_the_results": {"notes": ["None of the figures below is given as a value, since it is an oxide or a halide that comes out as a metal, which is often false and then spoils the anisotropy.", "Spin–orbit coupling is added to the collinear state by second variation. In r²SCAN the spin moments within atomic spheres are Fe 3.01, O1 0.11, O2 0.06 μB. This calculation leaves out the U, so its moments and gap differ from the ground state's. The net spin moment gives μ₀M = 0.52 T.", "The easy axis comes out as c. Spins at right angles to it, along a, cost 0.041 meV per magnetic atom more, so K = 0.080 MJ/m³, to within about 0.022 from the k-points and their smearing.", "Orbital moments within atomic spheres, in second variation, with the spins along c and then along a, and positive where parallel to the atom's spin: Fe 0.018 and 0.010; O1 0.002 and 0.001 μB.", "The remaining notes are on the crystal's structure and ground state.", "Another structure of this formula, one built by analogy in space group Pbca, lies 5 meV per atom below the crystal.", "The Fe ions lie on a symmetry axis and, by a rough count from the net moment, may have their d level partly filled, and no run started from a Jahn–Teller distortion that alternates from ion to ion. So r²SCAN+U could have missed a gap that needs such a distortion, or an order of the orbitals or charges.", "The crystal comes out as a metal with its U, which suits insulators: a U favours moments, and an order of charges or orbitals that would open a gap can be missed."]}, "run_times": {"this_property": ["r²SCAN single point with force-theorem magnetic anisotropy (7 atoms, 512 k-points, spin-polarised): 34 s on 4 vCPUs (Intel Xeon).", "r²SCAN single point with force-theorem magnetic anisotropy (7 atoms, 512 k-points, 4,096-point k-mesh for the non-self-consistent bands, spin-polarised): 27 s on 16 vCPUs (AMD EPYC).", "pymatgen, Ewald sums of magnetic dipoles: 1 s on 4 vCPUs (Intel Xeon).", "Together these used 9.5 vCPU-minutes."]}}